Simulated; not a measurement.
{"material": "amorphous B₃₈Si₃₇Al₂₅ oxynitride with 36% N", "family": "silicate glasses and oxynitrides", "design": {"base": "Al", "second": "Si", "second_percent": 37, "third": "B", "third_percent": 38, "fourth": null, "fourth_percent": 0, "nitrogen": 36}, "nominal_atomic_percent": {"Al": 10.3, "B": 15.65, "N": 21.17, "O": 37.64, "Si": 15.24}, "method": "One cell of this glass, which learned potentials quenched from the melt and DFT then relaxed. One cell's values scatter about the glass's. Springs kept the hot anions from pairing. So fast a quench leaves more disorder than a real glass has, and the composition may really crystallise or unmix. VASP then calculated the cells in r²SCAN+rVV10 at one k-point, without spin. A cell counts as relaxed if no force is over 0.15 eV/Å. A learned potential proposes how the ions follow a strain or a field, and directions in which it slides are pinned. That can leave one cell's modulus a fifth too high. The moduli are Voigt's averages, an upper bound. Neighbours are counted within 1.32 times the cation's usual distance to its three nearest anions, and their means are over the cations. The mean bond length averages each kind of bond's median. The formation energy is from the elements' crystals and molecules, whose runs had their own cutoff and k-meshes, with no correction. The electrons' responses are plain r²SCAN's. The spectrum is of independent electrons on a finer mesh, with the empty bands raised by HSE06's shift. Tauc's line is fitted where α is 30,000 to 200,000 per cm, and no gap is given where it ends well below the cells' lowest transitions. The index is at 633 nm, from ε∞ in a finite field, with that spectrum's dispersion.", "check_against_measurements": {"summary": "Against measurements on dense films and bulk glasses of oxides and oxynitrides, this method's mean error, and its root-mean-square error in a change, were: density 1% low and 5% (45 cases); Young's modulus 18% low and 21% (29 cases); index 1% high and 3% (34 cases); dielectric constant κ 3% low and 37% (76 cases); Tauc gap 13% low and 23% (31 cases, and 1 with no value). Over amorphous materials of all sorts, they were 1% high and 2% for 50 bond lengths, and 1% high and 13% for 53 coordination numbers. No formation energy or thermal conductivity was compared.", "properties": {"density": {"bar": "met", "least_change_taken_as_resolved": "12%"}, "Young's modulus": {"bar": "missed, with an error in a change of 21% (23% among films), against a bar of 11% and 64% for predicting no change", "least_change_taken_as_resolved": "26%"}, "refractive index": {"bar": "missed, with an error in a change of 4.1% among films, against a bar of 3.5% and 19% for predicting no change", "least_change_taken_as_resolved": "7%"}, "dielectric constant κ": {"bar": "missed, with an error in a change of 37% (45% among films), against a bar of 15% and 90% for predicting no change", "least_change_taken_as_resolved": "45%"}, "Tauc gap": {"bar": "missed, with an error in a change of 23%, against a bar of 9% and 39% for predicting no change", "least_change_taken_as_resolved": "26%"}, "mean bond length": {"bar": "missed, with an error in a change of 2.7% among films, against a bar of 2% and 22% for predicting no change", "least_change_taken_as_resolved": "4%"}, "mean coordination number": {"bar": "missed, with an error in a change of 13% (15% among films), against a bar of 10% and 69% for predicting no change", "least_change_taken_as_resolved": "17%"}}}, "caution": "Some of these results are doubtful; see the notes after them.", "atoms_in_the_cell": {"Al": 10, "B": 16, "N": 22, "O": 38, "Si": 16}, "density_g_per_cm3": 2.411, "youngs_modulus_gpa": 91.188, "mean_coordination": 3.619, "mean_bond_length_angstrom": 1.629, "formation_energy_ev_per_atom": -2.094, "bulk_modulus_gpa": 64.263, "shear_modulus_gpa": 36.085, "failures": [], "structure_from_the_learned_potential": {"cubic_cell_side_angstrom": 10.766, "positions_angstrom": {"Al": [[7.299, 9.489, 1.356], [7.311, 2.486, 4.73], [5.26, 3.479, 2.293], [7.707, 5.501, 4.01], [0.415, 7.238, 5.241], [1.984, 10.121, 1.468], [1.818, 3.0, 1.723], [4.204, 8.221, 7.574], [8.055, 10.701, 7.452], [1.416, 8.167, 8.072]], "B": [[6.282, 3.765, 10.027], [9.671, 8.451, 8.34], [3.293, 5.334, 1.308], [4.423, 7.603, 4.94], [8.372, 0.378, 3.222], [6.047, 1.106, 2.578], [4.399, 9.472, 4.635], [2.044, 1.888, 9.821], [0.065, 3.486, 9.455], [9.852, 9.568, 1.756], [2.76, 3.493, 4.631], [8.588, 7.591, 5.232], [6.078, 9.18, 6.648], [6.157, 1.421, 9.303], [7.222, 6.015, 10.11], [10.009, 5.777, 8.404]], "N": [[2.445, 4.541, 5.627], [10.685, 6.771, 0.773], [1.499, 6.689, 3.788], [9.657, 10.581, 2.78], [1.912, 3.72, 3.449], [9.713, 8.211, 5.367], [4.46, 0.086, 4.517], [1.566, 7.029, 6.631], [0.221, 1.97, 1.862], [4.942, 8.702, 5.788], [3.616, 2.349, 4.603], [8.793, 8.535, 1.591], [4.633, 1.358, 2.062], [0.067, 4.976, 9.294], [7.951, 5.864, 0.564], [2.645, 2.04, 0.323], [1.986, 0.384, 2.964], [7.081, 0.135, 2.446], [0.257, 9.619, 0.903], [3.873, 8.367, 3.826], [5.808, 8.851, 8.019], [6.485, 4.789, 2.899]], "O": [[8.368, 1.227, 4.263], [1.196, 2.801, 9.208], [9.369, 5.215, 7.311], [5.216, 0.965, 10.185], [7.082, 9.933, 6.199], [1.344, 0.754, 6.749], [3.437, 10.219, 0.561], [9.79, 7.107, 8.65], [7.51, 6.871, 5.092], [1.593, 7.859, 9.802], [10.47, 2.984, 6.517], [3.766, 4.074, 1.526], [6.09, 2.086, 5.906], [8.443, 9.171, 8.509], [4.151, 6.348, 5.264], [3.774, 6.54, 7.756], [2.13, 8.276, 1.662], [6.302, 2.295, 3.259], [6.359, 3.561, 0.666], [6.574, 9.289, 10.617], [3.988, 0.916, 7.056], [0.16, 1.37, 4.626], [2.416, 0.777, 9.112], [9.446, 0.7, 6.881], [7.038, 0.66, 8.655], [8.952, 6.028, 2.87], [6.427, 5.031, 9.589], [0.486, 4.18, 1.008], [10.741, 9.154, 8.021], [2.371, 5.553, 0.294], [6.194, 2.798, 9.123], [10.617, 5.222, 5.012], [2.79, 9.378, 7.722], [7.293, 7.112, 9.36], [3.692, 6.31, 2.154], [8.294, 4.034, 5.123], [9.789, 2.887, 10.159], [8.671, 3.446, 1.747]], "Si": [[6.956, 8.656, 9.204], [7.475, 4.55, 1.556], [2.601, 0.275, 7.612], [0.755, 5.497, 0.037], [2.768, 7.408, 2.914], [2.943, 6.01, 6.426], [10.021, 2.987, 1.024], [0.888, 8.116, 0.452], [0.275, 0.869, 3.112], [3.991, 0.953, 0.465], [4.652, 1.419, 5.662], [3.482, 1.017, 3.448], [9.706, 4.294, 6.029], [10.705, 1.375, 6.207], [9.097, 6.859, 1.471], [1.386, 5.068, 4.301]]}}, "structure_relaxed_by_dft": {"cubic_cell_side_angstrom": 10.76, "positions_angstrom": {"Al": [[7.302, 9.495, 1.357], [7.314, 2.48, 4.75], [5.279, 3.47, 2.275], [7.684, 5.516, 4.007], [0.407, 7.233, 5.222], [1.984, 10.111, 1.468], [1.815, 3.0, 1.725], [4.195, 8.206, 7.587], [8.043, 10.695, 7.43], [1.406, 8.164, 8.057]], "B": [[6.294, 3.762, 10.005], [9.662, 8.455, 8.33], [3.309, 5.327, 1.298], [4.405, 7.586, 4.939], [8.378, 0.372, 3.239], [6.051, 1.111, 2.593], [4.392, 9.461, 4.636], [2.033, 1.882, 9.821], [0.056, 3.487, 9.439], [9.855, 9.57, 1.747], [2.759, 3.479, 4.652], [8.567, 7.625, 5.211], [6.063, 9.166, 6.649], [6.151, 1.412, 9.289], [7.228, 6.018, 10.089], [10.005, 5.78, 8.398]], "N": [[2.426, 4.528, 5.649], [10.688, 6.762, 0.773], [1.497, 6.678, 3.779], [9.662, 10.569, 2.786], [1.921, 3.712, 3.453], [9.708, 8.212, 5.341], [4.47, 0.082, 4.516], [1.555, 7.027, 6.619], [0.217, 1.969, 1.863], [4.917, 8.685, 5.796], [3.615, 2.335, 4.631], [8.793, 8.534, 1.576], [4.641, 1.365, 2.063], [0.067, 4.975, 9.284], [7.96, 5.862, 0.548], [2.641, 2.042, 0.326], [1.99, 0.383, 2.969], [7.083, 0.134, 2.462], [0.265, 9.622, 0.892], [3.867, 8.359, 3.822], [5.793, 8.854, 8.022], [6.476, 4.801, 2.885]], "O": [[8.378, 1.231, 4.277], [1.179, 2.782, 9.199], [9.358, 5.221, 7.305], [5.205, 0.963, 10.17], [7.068, 9.916, 6.186], [1.351, 0.753, 6.749], [3.44, 10.211, 0.573], [9.78, 7.112, 8.638], [7.481, 6.905, 5.068], [1.593, 7.847, 9.783], [10.458, 2.987, 6.515], [3.785, 4.07, 1.532], [6.102, 2.066, 5.93], [8.43, 9.175, 8.497], [4.127, 6.329, 5.253], [3.772, 6.523, 7.757], [2.124, 8.267, 1.655], [6.296, 2.304, 3.285], [6.368, 3.564, 0.656], [6.562, 9.284, 10.623], [3.997, 0.894, 7.07], [0.17, 1.379, 4.627], [2.406, 0.76, 9.121], [9.443, 0.695, 6.876], [7.035, 0.641, 8.649], [8.935, 6.03, 2.861], [6.441, 5.027, 9.561], [0.494, 4.178, 1.006], [10.734, 9.162, 8.01], [2.386, 5.544, 0.279], [6.194, 2.788, 9.107], [10.611, 5.222, 5.011], [2.784, 9.364, 7.716], [7.282, 7.125, 9.354], [3.697, 6.312, 2.146], [8.281, 4.042, 5.12], [9.77, 2.897, 10.156], [8.675, 3.457, 1.758]], "Si": [[6.946, 8.668, 9.202], [7.483, 4.562, 1.557], [2.602, 0.267, 7.622], [0.769, 5.493, 0.027], [2.764, 7.401, 2.907], [2.928, 5.999, 6.433], [10.016, 2.99, 1.025], [0.885, 8.114, 0.439], [0.275, 0.873, 3.113], [3.99, 0.956, 0.468], [4.658, 1.407, 5.676], [3.489, 1.021, 3.454], [9.69, 4.298, 6.027], [10.704, 1.377, 6.209], [9.094, 6.86, 1.458], [1.391, 5.057, 4.303]]}}, "notes_on_the_results": {"known_limit": "Over the 6 cells of amorphous B₃₈Si₃₇Al₂₅ oxynitride with 36% N, 6 of the 94 B atoms have only two neighbours. The learned potential's fast quench often leaves such atoms, so boron's coordination here, and the properties that depend on it, needn't be a real glass's."}, "run_times": ["melt and quench on the learned potential PET-MAD-S 1.6 (with VASP's single points, to correct its pressure), 6 runs (97 to 102 atoms): 5,104 to 5,882 s each on 4 vCPUs (AMD EPYC).", "r²SCAN+rVV10 relaxation in VASP, 6 runs (97 to 102 atoms): 255 to 759 s each on 16 vCPUs (AMD EPYC).", "r²SCAN response to a field in VASP, 4 runs (97 to 102 atoms): 731 to 1,275 s each on 16 vCPUs (AMD EPYC, Intel Xeon).", "r²SCAN+rVV10 force constants in VASP, 4 runs (97 to 102 atoms): 317 to 476 s each on 16 vCPUs (AMD EPYC, Intel Xeon).", "r²SCAN+rVV10 elastic constants in VASP, 6 runs (97 to 102 atoms): 609 to 810 s each on 16 vCPUs (AMD EPYC, Intel Xeon).", "HSE06 levels in VASP, 4 runs (97 to 102 atoms): 97 to 142 s each on 16 vCPUs (AMD EPYC, Intel Xeon).", "r²SCAN optical spectrum in VASP, 4 runs (97 to 102 atoms): 337 to 486 s each on 16 vCPUs (AMD EPYC, Intel Xeon)."]}